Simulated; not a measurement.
{"formula": "Cs5P5Se12", "space_group": "P-4", "property": "the gap in a hybrid whose share of exact exchange follows the crystal's screening", "method": {"name": "a dielectric-dependent hybrid, starting from the crystal as relaxed in r²SCAN+rVV10", "program": "dft", "run_in": "DD-r²SCANH with r²SCAN's spin–orbit coupling", "in_general": "DD-r²SCANH is r²SCAN with a share 1/ε∞ of exact exchange at every range. Elements beyond Ni bring spin–orbit coupling, except beside some lanthanides. Zero-point motion, narrowing wide gaps by up to 1 eV, is omitted. Allowing for both, over 39 solids (Riemelmoser et al., 2026, Nat. Commun. 17, 8323) its mean error was 0.1 eV for gaps under 4.5 eV and 0.4 above. HSE06 rivals it only below 2 eV. The DFT code gives the permittivity and the levels, and our own scripts find the band edges among them.", "caveats": ["This hybrid has no fitted number, but its authors chose r²SCAN as its base by agreement with measured band gaps, and this crystal may have been among those compared."]}, "caution": "Some of these results are doubtful; see the notes after them.", "structure": {"cell": {"a": 13.877, "c": 7.524}, "sites": [["Cs", "2e", 0, 0, 0.2478], ["Cs", "4h", 0.0334, 0.3239, 0.2541], ["Cs", "4h", 0.3141, 0.3455, 0.7299], ["P", "2g", 0, 0.5, 0.7555], ["P", "4h", 0.1132, 0.7444, 0.7469], ["P", "4h", 0.2016, 0.6066, 0.7328], ["Se", "4h", 0.0352, 0.314, 0.7487], ["Se", "4h", 0.1301, 0.5209, 0.9577], ["Se", "4h", 0.1487, 0.8231, 0.5071], ["Se", "4h", 0.151, 0.816, 0.9925], ["Se", "4h", 0.1629, 0.5335, 0.4888], ["Se", "4h", 0.3508, 0.6292, 0.782]], "relaxed_in": "r²SCAN+rVV10", "starting_structure": "a measured one from the Crystallography Open Database"}, "values": {"band_gap_by_DD-r²SCANH_in_eV": 2.8, "excess_of_the_least_direct_gap_over_the_band_gap_by_DD-r²SCANH_in_eV": null, "electronic_permittivity_by_r²SCAN": 4.79}, "notes_on_the_results": {"notes": ["The DFT code calculated the crystal as relaxed in r²SCAN+rVV10, with no atom moved, in the dielectric-dependent hybrid DD-r²SCANH, which here is r²SCAN with 20.9% exact exchange at every range.", "That share is the inverse of the electronic permittivity, which by perturbation theory in r²SCAN is 4.79, the mean of the principal values 4.46, 4.95 and 4.95.", "Band gap in DD-r²SCANH, with r²SCAN's change from spin–orbit coupling: 2.80 eV. Without the coupling the band gap is 2.82 eV, indirect, from Γ to M. The least direct gap is 3.03 eV, at Γ.", "The hybrid's own run with the coupling didn't finish, so the change that the coupling makes is r²SCAN's. Where that change is large, the gap may be up to 0.2 eV too wide. Whether it is direct with the coupling isn't known."], "on_the_method": {"caveats": ["The hybrid's own run with the coupling didn't finish, so the change that the coupling makes is r²SCAN's. Where that change is large, the gap may be up to 0.2 eV too wide."]}}, "run_times": {"this_calculation": ["r²SCAN DFPT permittivity and Born charges with their ground state (44 atoms, 12 k-points, further k-points of its own for the field's response): 2.6 min on 16 vCPUs (AMD EPYC).", "r²SCAN-based global hybrid single point with band energies (44 atoms, 4 k-points, bands at 4 k-points): 19 min on 32 vCPUs (Intel Xeon).", "r²SCAN+SOC single point with band energies (44 atoms, 4 k-points, with a search for the band edges over many further k-points): 1.8 min on 16 vCPUs (AMD EPYC).", "The DFT code, check of an input that wasn't run, unfinished: 7 s on 32 vCPUs (AMD EPYC).", "r²SCAN single point (44 atoms, 8 k-points): 66 s on 4 vCPUs (Intel Xeon).", "r²SCAN single point (44 atoms, 45 k-points): 43 s on 16 vCPUs (AMD EPYC).", "r²SCAN single point with band energies, 2 runs (44 atoms, 8 k-points): 70 s (bands at 10 k-points) and 4.8 min (bands at 45 k-points) on 16 vCPUs (Intel Xeon).", "Together these used 13 vCPU-hours."]}}